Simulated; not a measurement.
{"formula": "YMoN3", "space_group": "P2_1/m", "property": "electronic permittivity and Born charges", "method": {"name": "HSE06 perturbation theory, with the ions held, on the structure from r²SCAN", "program": "dft", "known_error": "In our tests of HSE06 on 19 crystals without moments, the electronic permittivity was typically 2% from the measured one, and at worst 35% too low."}, "notes": ["The indices and the reflectance, at normal incidence, hold well below the gap and above the vibrations, and the polarisability is by Clausius and Mossotti's relation. A single permittivity is a mean over directions, and the single index and the reflectance follow from the mean electronic permittivity. The principal indices are listed lowest first, and the birefringence is their spread.", "Tensors have x along a and y in the plane of a and b, and a Born tensor is that of the atom at its site's listed position, with a row for each direction of the field. An element's sites are numbered in the structure's order.", "The remaining notes are on the crystal's structure and ground state.", "The gap in r²SCAN is typically 20 to 30% too narrow, by our tests."], "caution": "Some of these results are doubtful; see the notes after them.", "structure": {"cell": {"a": 5.703, "b": 3.632, "c": 7.932, "beta": 109.13}, "sites": [["Y", "2e", 0.1997, 0.25, 0.3981], ["Mo", "2e", 0.3888, 0.25, 0.8177], ["N", "2e", 0.0751, 0.25, 0.652], ["N", "2e", 0.5641, 0.25, 0.6635], ["N", "2e", 0.6295, 0.25, 0.0923]], "relaxed_in": "r²SCAN", "starting_structure": "a calculated one from the Alexandria database"}, "values": {"electronic_permittivity": 7.08, "refractive_index": 2.66, "principal_refractive_indices": [2.432, 2.686, 2.85], "birefringence": 0.418, "reflectance_below_the_gap": 0.206, "electronic_polarisability_Å3_per_formula_unit": 12.4, "electronic_permittivity_tensor": [[6.08, 0, 0.43], [0, 8.12, 0], [0.43, 0, 7.05]], "born_charges_e": [{"site": "Y", "mean": 3.98, "tensor": [[4.75, 0, 0.08], [0, 3.56, 0], [0.04, 0, 3.64]]}, {"site": "Mo", "mean": 6.41, "tensor": [[4.05, 0, 0.71], [0, 8.79, 0], [0.94, 0, 6.39]]}, {"site": "N1", "mean": -3.53, "tensor": [[-4.18, 0, -2.19], [0, -2.76, 0], [-1.81, 0, -3.66]]}, {"site": "N2", "mean": -2.97, "tensor": [[-4.04, 0, 1.85], [0, -1.78, 0], [1.36, 0, -3.08]]}, {"site": "N3", "mean": -3.89, "tensor": [[-0.57, 0, -0.45], [0, -7.8, 0], [-0.52, 0, -3.28]]}]}, "ground_state": {"method": "r²SCAN", "program": "dft", "energy_above_hull_meV_per_atom": 51, "magnetic_order": "none"}, "notes_on_the_results": {"notes": ["Where the gap without exact exchange is narrow or closed, as it is here, HSE06's electronic permittivity can be far off.", "The structure's stability wasn't tested in HSE06. In r²SCAN a vibration at Γ is imaginary, at 36i cm⁻¹.", "The remaining notes are on the crystal's structure and ground state.", "The crystal lies 51 meV per atom above another structure of this formula, one from the Materials Project in space group C2/c."]}, "run_times": {"this_property": ["HSE06 single point (10 atoms, 50 k-points): 10 s on 16 vCPUs (Intel Xeon).", "HSE06 DFPT permittivity and Born charges with their ground state (10 atoms, 50 k-points, further k-points of its own for the field's response): 77 s on 16 vCPUs (Intel Xeon).", "Together these used 23 vCPU-minutes."]}}